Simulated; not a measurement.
{"formula": "C6H10Ba2O12S2", "space_group": "P2_1/m", "property": "effective masses", "method": {"name": "r²SCAN+rVV10 without spin–orbit coupling or phonons, as the bare bands' conductivity masses, averaged over each edge's carriers at 300 K", "program": "The DFT code and BoltzTraP2 26.3.1"}, "notes": ["A carrier's mass is the harmonic mean over directions.", "The distance to the next band is the least at one k-point, among the states within 0.1 eV of the edge.", "A density-of-states mass gives the effective density of states at 300 K, and can lie under the conductivity mass where a band isn't parabolic.", "Values are capped at 50 mₑ. A heavier mass is only rough, and the interpolation's noise can make it far too light.", "Coordinates of k are in the reciprocal axes of the conventional cell.", "The remaining notes are on the crystal's structure and ground state.", "The gap in r²SCAN+rVV10 is typically 20 to 30% too narrow, by our tests."], "caution": "Some of these results are doubtful; see the notes after them.", "values": {"electron_mass_mₑ": 5.1, "electron_masses_by_direction_mₑ": {"along a": 1.8, "along b": 34, "normal to the ab plane": "over 50"}, "electron_density_of_states_mass_mₑ": 8.0, "effective_density_of_conduction_states_at_300_K_per_cm3": 5.7e+20, "conduction_bottom_at": "zone-boundary point k = (0.5, 0, −0.5)", "distance_to_the_next_conduction_band_eV": 0.0, "hole_mass_mₑ": 23, "hole_masses_by_direction_mₑ": {"at 6° from c": 16, "at 6° from the normal to the bc plane": 22, "along b": 46}, "hole_density_of_states_mass_mₑ": 11, "effective_density_of_valence_states_at_300_K_per_cm3": 9.2e+20, "valence_top_at": "zone-boundary point k = (0, 0, 0.5)", "distance_to_the_next_valence_band_eV": 0.0}, "structure": {"cell": {"a": 5.591, "b": 16.729, "c": 7.71, "beta": 93.78}, "sites": [["Ba", "4f", 0.1677, 0.0304, 0.2837], ["H", "2e", 0.4884, 0.25, 0.8556], ["H", "2e", 0.7731, 0.25, 0.4448], ["H", "4f", 0.1698, 0.6414, 0.9647], ["H", "4f", 0.2585, 0.6647, 0.789], ["H", "4f", 0.3486, 0.627, 0.5561], ["H", "4f", 0.4246, 0.1804, 0.4517], ["C", "2e", 0.3291, 0.25, 0.7675], ["C", "2e", 0.9245, 0.25, 0.5389], ["C", "4f", 0.0161, 0.176, 0.5965], ["C", "4f", 0.2277, 0.1776, 0.7118], ["O", "4f", 0.1136, 0.6515, 0.8454], ["O", "4f", 0.0843, 0.6087, 0.4563], ["O", "4f", 0.1702, 0.0607, 0.9249], ["O", "4f", 0.3404, 0.0278, 0.6551], ["O", "4f", 0.4192, 0.6007, 0.1258], ["O", "4f", 0.4964, 0.6453, 0.6261], ["S", "4f", 0.3388, 0.0871, 0.7975]], "relaxed_in": "r²SCAN+rVV10", "starting_structure": "a measured one from the Crystallography Open Database"}, "ground_state": {"method": "r²SCAN+rVV10", "program": "dft", "energy_above_hull_meV_per_atom": 148, "magnetic_order": "none"}, "notes_on_the_results": {"notes": ["Electrons, whose edge lies at the zone-boundary point k = (0.5, 0, −0.5): 1.80 mₑ along a, 34.3 along b and 150 normal to the ab plane, with a harmonic mean of 5.07. Their density-of-states mass, with all bands and valleys, is 7.98 mₑ. At the edge's own wavevector, the next band lies 0.04 eV higher. Among the states within 0.1 eV of the edge, that vertical distance falls to zero.", "The remaining notes are on the crystal's structure and ground state.", "The crystal's relaxation moved far from the starting structure."], "on_the_method": {"known_error": "We have no test on bands as narrow as its electrons' and holes', whose masses depend strongly on the functional, and whose real carriers often hop as small polarons."}}, "run_times": {"this_property": ["r²SCAN+rVV10 single point with band energies, 5 runs (64 atoms, 12 k-points): from 10 s (bands at 1 k-point) to 1.8 min (bands at 320 k-points) on 16 vCPUs (AMD EPYC), summing to 5.0 min.", "BoltzTraP2, band interpolation and Boltzmann transport (64 atoms, 8 bands, 114 irreducible k-points): 2 s on 4 vCPUs (AMD EPYC).", "Together these used 79 vCPU-minutes."]}}